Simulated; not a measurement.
{"formula": "Zn4MnSe5", "space_group": "I-4", "property": "magnetocrystalline anisotropy and orbital moments", "method": {"name": "r²SCAN with spin–orbit coupling, in the projected form, by second variation", "program": "dft", "known_error": "On insulators with first-row d³ or high-spin d⁵ ions in our tests, it missed the measured anisotropy by up to 0.35 meV per magnetic atom. On eight of those in the DFT code, second variation missed by up to 0.13 meV, which was half of that crystal's measured value, and gave the wrong sign for one with a tiny anisotropy. r²SCAN has no unique form for spins that can tilt. On 60 random magnets with small cells, in the DFT code but with older PAW data and coarser k-meshes, the spin–orbit part in its multicollinear form, which we trust less, differed from the projected form's by a median of 21%, and had the other sign for 6. In the projected form, second variation came within 10% of self-consistent runs for 56 of the 58 of those that had both."}, "notes": ["The anisotropy is for 0 K, and includes the dipolar energy. We haven't tested the orbital moments against measurements.", "The remaining notes are on the crystal's structure and ground state.", "Without a U, the gap in r²SCAN+rVV10 of a compound with moments on an open d shell can be several times too narrow.", "r²SCAN+rVV10 can choose the wrong magnetic order, or give one to a crystal that really has none."], "caution": "Some of these results are doubtful; see the notes after them.", "structure": {"cell": {"a": 8.979, "c": 5.685}, "sites": [["Zn", "8g", 0.0998, 0.3022, 0.5007], ["Mn", "2a", 0, 0, 0], ["Se", "2c", 0, 0.5, 0.25], ["Se", "8g", 0.1027, 0.7962, 0.7425]], "relaxed_in": "r²SCAN+rVV10", "starting_structure": "a guess, made by putting other elements into a structure that a learned potential had relaxed, and scaling its cell"}, "values": {"anisotropy_constant_MJ_per_m3": 0.015, "anisotropy_energy_meV_per_magnetic_atom": 0.021, "easy_axis": "c", "direction_is_clear_of_the_known_error": false, "orbital_moments_μB": {"spins along c": {"Mn": 0.011}, "spins along a": {"Mn": 0.012}}}, "ground_state": {"method": "r²SCAN+rVV10", "program": "dft", "energy_above_hull_meV_per_atom": 14, "magnetic_order": "antiferromagnetic"}, "notes_on_the_results": {"notes": ["In the calculated order, spins are parallel out to 5.69 Å, and opposed in all of the Mn–Mn pairs at 6.96 Å and in none at 8.98 Å. The real crystal's pattern can be another.", "Spin–orbit coupling is added to the collinear state by second variation. In r²SCAN the spin moments within atomic spheres are Mn ±4.28 μB. Without spin–orbit coupling, and on a rough k-mesh, the gap is about 2.0 eV.", "The easy axis comes out as c. Spins at right angles to it, along a, cost 0.0215 meV per magnetic atom more, so K = 0.0150 MJ/m³, to within about 0.0011 from the k-points and their smearing. K is less than semilocal functionals usually miss by in an insulator, so which direction is easier isn't settled.", "In meV per magnetic atom, the energy along a less that along c is made of −0.0018 from spin–orbit coupling in second variation and +0.0232 from the dipolar fields between the atoms (without a sample's shape). Half the change in each element's spin–orbit energy is Zn −0.0005, Mn −0.0009, Se −0.0004. That splits what two elements cause together equally between them, and would add up to the first part if second order were exact.", "Orbital moments are means over a site's atoms, projected on orthogonalised (Löwdin) atomic orbitals, in second variation, and positive where parallel to the atom's spin.", "The dipolar part is summed over the spin density of the run without spin–orbit coupling. It leaves out each atom's field on itself, taking an atom to be all the points that lie nearest to it. With touching spheres as the atoms, it would be +0.0230 meV per magnetic atom, in place of +0.0232.", "In its projected form, r²SCAN sees the spin density only along the direction that is being tested, so a tilt of the spins away from that direction has no exchange field.", "The finest k-mesh has 288 points, with a smearing of 0.05 eV. The directions are compared by their free energies at that smearing. The PAW data and the cutoff, of 528 eV, are the defaults of the DFT code."]}, "run_times": {"this_property": ["r²SCAN single point (20 atoms, 36 k-points, spin-polarised): 18 s on 8 vCPUs (Intel Xeon).", "NumPy and SciPy, dipolar sum over the spin density: 8 s on 8 vCPUs (Intel Xeon).", "r²SCAN single point with force-theorem magnetic anisotropy, continued from the converged state (20 atoms, 36 k-points, 288-point k-mesh for the non-self-consistent bands, spin-polarised): 3.4 min on 8 vCPUs (Intel Xeon).", "Together these used 30 vCPU-minutes."]}}